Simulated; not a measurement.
{"formula": "ScTiAl2", "space_group": "P4/mmm", "property": "magnetic moments under pressure", "method": {"name": "r²SCAN, from cells of slightly less and more volume with the shape and atoms relaxed, at 0 K", "program": "dft", "known_error": "In our tests of r²SCAN on three strongly magnetic metals, the net moment's fall with pressure was within 12% of the measured one in two of them, but three times too small in YFe₂, and in 29 crystals whose d ln m/d ln V was 1 or more, another meta-GGA found no magnetic order in half, and typically differed by a factor of two in the rest."}, "caution": "Some of these results are doubtful; see the notes after them.", "values": {"log_moment_slope_with_log_volume": 11.2, "hydrostatic_bulk_modulus_GPa": 95.0}, "structure": {"cell": {"a": 2.916, "c": 8.273}, "sites": [["Sc", "1a", 0, 0, 0], ["Ti", "1b", 0, 0, 0.5], ["Al", "2h", 0.5, 0.5, 0.2642]], "relaxed_in": "r²SCAN", "starting_structure": "a calculated one from the Alexandria database"}, "ground_state": {"method": "r²SCAN", "program": "dft", "energy_above_hull_meV_per_atom": 25, "magnetic_order": "ferrimagnetic", "kind_of_order_is_decided_in_this_method": false}, "notes_on_the_results": {"notes": ["With 2% less and more volume (steps of 0.02 in ln V), and the shape and atoms relaxed, in the same magnetic order, the pressure changes by +2.00 and −1.80 GPa, which is a bulk modulus of 95.0 GPa. Each 1% of volume changes a by 0.32% and c by 0.36%.", "The integral of the spin density's size, which is 0.19 μB per atom, changes by −19.44% when squeezed and by +25.56% when stretched, so d ln m/d ln V is 11.25.", "Its elastic constants give a hydrostatic bulk modulus of 90.2 GPa instead, so the modulus and any slopes are rough.", "The remaining notes are on the crystal's structure and ground state.", "DFT often gives a metal weak moments that the real one lacks, so this one's may not be real."]}, "run_times": {"this_property": ["r²SCAN relaxation in a fixed cell, 7 runs (4 atoms, 3,072 k-points, spin-polarised): from 10 s (1 step) to 21 s (3 steps) on 16 vCPUs (AMD EPYC), summing to 1.9 min."]}}